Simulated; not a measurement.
{"material": "amorphous Si₁O₁.₄₅N₀.₃₆ on GaN", "family": "amorphous insulators on GaN and silicon carbide", "design": {"channel": "GaN", "host": "Si", "guest": null, "share": 0.3, "nitrogen": 0.2}, "what": "one cell of amorphous Si₁O₁.₄₅N₀.₃₆", "formula": "N16O62Si43", "method": "Quenched from the melt with the learned potential PET-MAD, which also gave the vibrations, and relaxed with its cell in r²SCAN (our DFT code). The gap with vibrations is from one snapshot, so its difference from the gap at rest is noisy. A gap is at Γ. It passes over one filled level for every 20 anions, and up to as many empty ones that are spread over fewer than ten atoms. The optical permittivity is from r²SCAN in VASP.", "check_against_measurements": {"summary": "Barriers for holes were compared with 18 photoemission values from three groups, mostly of simple oxides on GaN. A change of insulator within one group's values was 0.63 eV off, against 1.03 eV for predicting no change, but among the metal oxides alone it was hardly better than predicting no change. Barriers for electrons failed the same check (1.6 eV off, no better than no change), and oxynitrides, the interface's own dipole and the other properties are unchecked.", "properties": {"barrier for holes": {"bar": "missed, with an error in a change of 0.63 eV, where 0.5 was allowed and predicting no change gives 1.03", "least_change_taken_as_resolved": "0.65 eV"}}, "failed": {"barrier for electrons": "an error in a change of 1.63 eV, against a bar of 0.50 and 1.60 for predicting no change"}}, "known_limit": "Against 12 measured cases on GaN and SiC, ten of this method's conduction edges were within about 0.8 eV, as often high as low. MgO's was about 3 eV too low, and that of an oxide of Al and Ti 1.5 eV too high. So a change in the barrier for electrons between insulators was no better than predicting none.", "caveats": ["By our own rule, a cell is partly crystallised if its cations' strongest Bragg peak is over half a perfect crystal's. Glassy ones have 0.15 to 0.4 of it, and some lie between.", "The hybrid's gaps of these glasses can miss those of real films by about 2 eV either way. Silica's is 9.9 eV against a measured 8.9 (Afanas'ev and Stesmans, 2000), and MgO's barriers on GaN are 2.3 eV for holes and 0.1 for electrons, against a measured 1.2 and 2.8 (Supardan and colleagues, 2019)."], "quench_ps": 13.8, "partly_crystallised": false, "density_g_cm3": 2.277, "optical_permittivity_zz": 2.373, "gap_ev": {"r2scan": 4.92, "hse06": 5.891, "dielectric_dependent_pbe0": 8.29, "dielectric_dependent_pbe0_with_vibrations": 7.564}, "cations": {"Si": {"anions_around": 4.0, "median_bond_angstrom": 1.638}}, "largest_force_left_ev_angstrom": 0.058, "structure_from_learned_potential": {"lattice_angstrom": [[12.105, 0.0, 0.0], [0.0, 12.105, 0.0], [0.0, 0.0, 12.105]], "sites_fractional": [["O", 0.2822, 0.9722, 0.9417], ["O", 0.028, 0.4952, 0.1941], ["O", 0.2024, 0.5494, 0.0808], ["O", 0.7119, 0.3126, 0.9877], ["Si", 0.5128, 0.5023, 0.7389], ["O", 0.3794, 0.9638, 0.7466], ["Si", 0.3979, 0.6945, 0.8853], ["O", 0.6741, 0.7125, 0.506], ["Si", 0.4616, 0.3671, 0.9153], ["N", 0.3088, 0.7447, 0.2176], ["O", 0.9594, 0.6463, 0.5025], ["O", 0.1704, 0.8154, 0.0482], ["Si", 0.7198, 0.626, 0.5992], ["N", 0.0773, 0.1331, 0.6548], ["Si", 0.8704, 0.791, 0.0894], ["O", 0.4737, 0.0037, 0.5552], ["Si", 0.7081, 0.4099, 0.8954], ["Si", 0.2843, 0.6673, 0.3397], ["Si", 0.4282, 0.9086, 0.6339], ["Si", 0.14, 0.0734, 0.544], ["Si", 0.436, 0.1899, 0.0763], ["O", 0.0904, 0.1618, 0.4402], ["Si", 0.9453, 0.0736, 0.6487], ["Si", 0.9493, 0.1114, 0.4067], ["O", 0.3115, 0.7835, 0.8406], ["Si", 0.0395, 0.9879, 0.1852], ["Si", 0.6342, 0.8386, 0.185], ["O", 0.1245, 0.9021, 0.2482], ["Si", 0.1749, 0.2312, 0.3514], ["O", 0.9205, 0.5619, 0.8627], ["O", 0.6337, 0.9721, 0.1656], ["Si", 0.6146, 0.0143, 0.0367], ["O", 0.7364, 0.7172, 0.9068], ["N", 0.9603, 0.8917, 0.1045], ["O", 0.2276, 0.3108, 0.6695], ["O", 0.4107, 0.1061, 0.3789], ["Si", 0.9511, 0.6563, 0.6377], ["Si", 0.2631, 0.2523, 0.9148], ["N", 0.1124, 0.0242, 0.0646], ["O", 0.808, 0.646, 0.3464], ["O", 0.0898, 0.6983, 0.2018], ["O", 0.2147, 0.7451, 0.4234], ["Si", 0.6362, 0.7802, 0.9836], ["Si", 0.041, 0.8693, 0.7597], ["N", 0.5368, 0.7745, 0.1029], ["O", 0.455, 0.5845, 0.1868], ["O", 0.2125, 0.1245, 0.2805], ["N", 0.3733, 0.2936, 0.8325], ["O", 0.0886, 0.3232, 0.3137], ["O", 0.1359, 0.9399, 0.5138], ["O", 0.4988, 0.0772, 0.0463], ["Si", 0.369, 0.3041, 0.6838], ["Si", 0.5348, 0.7032, 0.7393], ["O", 0.171, 0.1907, 0.8418], ["O", 0.6234, 0.9107, 0.953], ["O", 0.8587, 0.2061, 0.3669], ["N", 0.0091, 0.3287, 0.77], ["O", 0.9788, 0.5286, 0.6724], ["N", 0.3047, 0.173, 0.0253], ["O", 0.8212, 0.6822, 0.6681], ["Si", 0.3215, 0.0431, 0.2985], ["Si", 0.4816, 0.5463, 0.3122], ["O", 0.2103, 0.5596, 0.3043], ["N", 0.8114, 0.3807, 0.7991], ["Si", 0.419, 0.7021, 0.1316], ["O", 0.9071, 0.6774, 0.0327], ["Si", 0.276, 0.4421, 0.0504], ["O", 0.289, 0.2987, 0.3675], ["O", 0.4335, 0.4256, 0.6661], ["N", 0.4283, 0.6133, 0.7762], ["O", 0.3262, 0.0039, 0.1659], ["O", 0.3014, 0.9312, 0.3688], ["O", 0.5358, 0.7422, 0.879], ["O", 0.8826, 0.2018, 0.9264], ["O", 0.7992, 0.1647, 0.1354], ["O", 0.5199, 0.8141, 0.6691], ["Si", 0.1802, 0.7966, 0.1812], ["Si", 0.8881, 0.2576, 0.8026], ["Si", 0.9354, 0.4553, 0.7764], ["Si", 0.2834, 0.9128, 0.8229], ["O", 0.433, 0.2237, 0.2068], ["N", 0.9711, 0.0812, 0.2636], ["O", 0.1671, 0.9153, 0.7561], ["Si", 0.987, 0.4002, 0.2755], ["Si", 0.8726, 0.5667, 0.4359], ["N", 0.7376, 0.7916, 0.1042], ["Si", 0.8826, 0.1935, 0.2332], ["O", 0.5005, 0.2894, 0.0164], ["O", 0.3881, 0.4639, 0.9789], ["Si", 0.3747, 0.3296, 0.2671], ["O", 0.7419, 0.5189, 0.9682], ["O", 0.8631, 0.1595, 0.7146], ["O", 0.9265, 0.4592, 0.379], ["Si", 0.0699, 0.8971, 0.009], ["Si", 0.1231, 0.2478, 0.7278], ["O", 0.3696, 0.6739, 0.0107], ["Si", 0.6816, 0.686, 0.3751], ["O", 0.4639, 0.4147, 0.3183], ["N", 0.5719, 0.4255, 0.8463], ["O", 0.2688, 0.0958, 0.5333], ["O", 0.0259, 0.7515, 0.6951], ["O", 0.3283, 0.8446, 0.5712], ["O", 0.778, 0.527, 0.5264], ["O", 0.6983, 0.0962, 0.9742], ["Si", 0.1341, 0.5728, 0.1934], ["O", 0.2041, 0.3603, 0.9731], ["O", 0.6436, 0.7978, 0.3117], ["O", 0.6055, 0.5808, 0.3441], ["Si", 0.4042, 0.117, 0.5187], ["N", 0.9251, 0.0428, 0.5171], ["Si", 0.7755, 0.1976, 0.0071], ["Si", 0.8256, 0.6187, 0.9393], ["O", 0.021, 0.8563, 0.8931], ["O", 0.3031, 0.3857, 0.1688], ["O", 0.3983, 0.6188, 0.3904], ["Si", 0.2552, 0.044, 0.0531], ["O", 0.9516, 0.9581, 0.7198], ["N", 0.613, 0.5972, 0.6865], ["N", 0.4329, 0.2208, 0.5985], ["O", 0.9156, 0.3188, 0.1984], ["Si", 0.2432, 0.8684, 0.471]]}, "structure_after_r2scan": {"lattice_angstrom": [[11.959, 0.22, 0.014], [0.22, 12.256, -0.225], [0.014, -0.225, 12.068]], "sites_fractional": [["O", 0.2762, 0.9718, 0.9389], ["O", 0.0248, 0.4987, 0.1891], ["O", 0.1992, 0.551, 0.079], ["O", 0.705, 0.3044, 0.9822], ["Si", 0.5122, 0.4985, 0.7422], ["O", 0.3769, 0.9611, 0.745], ["Si", 0.3935, 0.6956, 0.886], ["O", 0.6687, 0.7089, 0.511], ["Si", 0.4622, 0.365, 0.9167], ["N", 0.3033, 0.7428, 0.2158], ["O", 0.9602, 0.6411, 0.5082], ["O", 0.1661, 0.815, 0.0445], ["Si", 0.7168, 0.6214, 0.6003], ["N", 0.0797, 0.1328, 0.6535], ["Si", 0.8723, 0.7933, 0.0935], ["O", 0.4781, 0.9957, 0.5555], ["Si", 0.7082, 0.4078, 0.9018], ["Si", 0.2791, 0.6705, 0.3368], ["Si", 0.4287, 0.9049, 0.6309], ["Si", 0.1444, 0.0817, 0.5382], ["Si", 0.4378, 0.1904, 0.077], ["O", 0.092, 0.1752, 0.4413], ["Si", 0.9465, 0.0762, 0.6446], ["Si", 0.948, 0.1281, 0.4065], ["O", 0.3081, 0.7846, 0.8391], ["Si", 0.0364, 0.9923, 0.1861], ["Si", 0.6315, 0.8376, 0.1905], ["O", 0.1208, 0.9051, 0.2482], ["Si", 0.1793, 0.2355, 0.3509], ["O", 0.9211, 0.5549, 0.8687], ["O", 0.6311, 0.9694, 0.1708], ["Si", 0.6226, 0.0101, 0.0409], ["O", 0.7291, 0.7014, 0.9135], ["N", 0.9562, 0.8978, 0.1034], ["O", 0.2311, 0.3038, 0.671], ["O", 0.421, 0.0978, 0.3767], ["Si", 0.9488, 0.6506, 0.6435], ["Si", 0.2668, 0.2481, 0.9155], ["N", 0.1106, 0.0256, 0.0677], ["O", 0.8087, 0.647, 0.3498], ["O", 0.0819, 0.7041, 0.1972], ["O", 0.2081, 0.7536, 0.4191], ["Si", 0.6323, 0.7755, 0.9875], ["Si", 0.0379, 0.8699, 0.7546], ["N", 0.5348, 0.7728, 0.1056], ["O", 0.4569, 0.5845, 0.1833], ["O", 0.218, 0.1247, 0.2834], ["N", 0.3778, 0.2873, 0.8337], ["O", 0.0951, 0.3249, 0.3027], ["O", 0.1359, 0.9516, 0.503], ["O", 0.5078, 0.0805, 0.0445], ["Si", 0.3741, 0.2971, 0.6852], ["Si", 0.5296, 0.698, 0.7392], ["O", 0.1762, 0.1868, 0.8406], ["O", 0.6274, 0.904, 0.9574], ["O", 0.8602, 0.2265, 0.3671], ["N", 0.0115, 0.3262, 0.7735], ["O", 0.9778, 0.5237, 0.6765], ["N", 0.3059, 0.17, 0.0258], ["O", 0.8163, 0.6769, 0.6733], ["Si", 0.328, 0.0402, 0.2964], ["Si", 0.4823, 0.5485, 0.3087], ["O", 0.203, 0.5666, 0.3022], ["N", 0.8119, 0.3797, 0.8034], ["Si", 0.4176, 0.7008, 0.1314], ["O", 0.9106, 0.679, 0.0335], ["Si", 0.2745, 0.4417, 0.0508], ["O", 0.2931, 0.3017, 0.3689], ["O", 0.4335, 0.4185, 0.673], ["N", 0.4251, 0.6112, 0.7771], ["O", 0.331, 0.0032, 0.1618], ["O", 0.3069, 0.9302, 0.3626], ["O", 0.5297, 0.7437, 0.8794], ["O", 0.8869, 0.203, 0.9305], ["O", 0.7928, 0.1761, 0.1401], ["O", 0.5156, 0.8054, 0.6683], ["Si", 0.1744, 0.7973, 0.1775], ["Si", 0.8911, 0.2576, 0.8076], ["Si", 0.9354, 0.4509, 0.7782], ["Si", 0.2801, 0.9118, 0.8188], ["O", 0.4355, 0.2247, 0.2089], ["N", 0.9703, 0.0918, 0.2643], ["O", 0.1649, 0.9114, 0.7484], ["Si", 0.9912, 0.4032, 0.2678], ["Si", 0.874, 0.5664, 0.4362], ["N", 0.7385, 0.7892, 0.1102], ["Si", 0.8822, 0.2051, 0.2332], ["O", 0.496, 0.2908, 0.0202], ["O", 0.385, 0.464, 0.978], ["Si", 0.3762, 0.3339, 0.2676], ["O", 0.7483, 0.5101, 0.9832], ["O", 0.8647, 0.1599, 0.7192], ["O", 0.9321, 0.4604, 0.3759], ["Si", 0.0674, 0.902, 0.007], ["Si", 0.127, 0.2443, 0.7288], ["O", 0.3665, 0.674, 0.0102], ["Si", 0.6792, 0.6867, 0.378], ["O", 0.4656, 0.4191, 0.3165], ["N", 0.5719, 0.4259, 0.8514], ["O", 0.2746, 0.0983, 0.5277], ["O", 0.0214, 0.7471, 0.7003], ["O", 0.3281, 0.8475, 0.5639], ["O", 0.7792, 0.5249, 0.523], ["O", 0.7128, 0.0833, 0.9802], ["Si", 0.1273, 0.5782, 0.1905], ["O", 0.2045, 0.3572, 0.9748], ["O", 0.6382, 0.7973, 0.3168], ["O", 0.6062, 0.5824, 0.3422], ["Si", 0.4128, 0.1112, 0.517], ["N", 0.9218, 0.0575, 0.5111], ["Si", 0.7761, 0.1941, 0.0078], ["Si", 0.8256, 0.6104, 0.9497], ["O", 0.0167, 0.8691, 0.8889], ["O", 0.3036, 0.3894, 0.1696], ["O", 0.3947, 0.6221, 0.3876], ["Si", 0.2546, 0.0453, 0.0532], ["O", 0.9522, 0.9578, 0.7045], ["N", 0.6107, 0.5896, 0.6866], ["N", 0.4422, 0.2152, 0.597], ["O", 0.919, 0.3226, 0.191], ["Si", 0.2437, 0.8743, 0.4632]]}, "run_times": ["r²SCAN and HSE06 on the channel's crystal in our DFT code (4 atoms): 11 s on 16 vCPUs (Intel Xeon).", "melt, quench and vibrations of the glass with PET-MAD, 6 runs (121 atoms): 1,526 to 1,768 s each on 4 vCPUs (Intel Xeon).", "r²SCAN relaxation of the glass in our DFT code, 6 runs (121 atoms): 119 to 493 s each on 16 vCPUs (AMD EPYC, Intel Xeon).", "levels of the glass in our DFT code, once with HSE06 and twice with dielectric-dependent PBE0, 6 runs (121 atoms): 172 to 542 s each on 16 vCPUs (AMD EPYC, Intel Xeon).", "melt and quench of the insulator on the channel with PET-MAD, 10 runs (303 atoms): 851 to 1,720 s each on 16 vCPUs (AMD EPYC, Intel Xeon).", "r²SCAN relaxation of the stack in our DFT code, 10 runs (393 atoms): 358 to 1,155 s each on 16 vCPUs (AMD EPYC, Intel Xeon)."]}